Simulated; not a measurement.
{"material": "amorphous Nb₀.₆Hf₀.₄O₂.₃ on GaN", "family": "amorphous insulators on GaN and silicon carbide", "design": {"channel": "GaN", "host": "Nb", "guest": "Hf", "share": 0.4, "nitrogen": 0}, "what": "one periodic stack of amorphous Nb₀.₆Hf₀.₄O₂.₃ and GaN(0001), with two interfaces", "formula": "Ga120Hf12Nb18H18N120O78", "method": "Quenched from the melt with the learned potential PET-MAD, and partly relaxed in r²SCAN with the channel's inner planes held. The barriers use this stack's line-up, HSE06 edges for the channel, and dielectric-dependent PBE0 edges for the vibrating glass. The channel is two mirrored halves, whose backs are capped with hydrogen and face each other across a gap.", "check_against_measurements": {"summary": "Barriers for holes were compared with 18 photoemission values from three groups, mostly of simple oxides on GaN. A change of insulator within one group's values was 0.63 eV off, against 1.03 eV for predicting no change, but among the metal oxides alone it was hardly better than predicting no change. Barriers for electrons failed the same check (1.6 eV off, no better than no change), and oxynitrides, the interface's own dipole and the other properties are unchecked.", "properties": {"barrier for holes": {"bar": "missed, with an error in a change of 0.63 eV, where 0.5 was allowed and predicting no change gives 1.03", "least_change_taken_as_resolved": "0.65 eV"}}, "failed": {"barrier for electrons": "an error in a change of 1.63 eV, against a bar of 0.50 and 1.60 for predicting no change"}}, "known_limit": "Against 12 measured cases on GaN and SiC, ten of this method's conduction edges were within about 0.8 eV, as often high as low. MgO's was about 3 eV too low, and that of an oxide of Al and Ti 1.5 eV too high. So a change in the barrier for electrons between insulators was no better than predicting none.", "caveats": ["By our own rule, a cell is partly crystallised if its cations' strongest Bragg peak is over half a perfect crystal's. Glassy ones have 0.15 to 0.4 of it, and some lie between.", "The hybrid's gaps of these glasses can miss those of real films by about 2 eV either way. Silica's is 9.9 eV against a measured 8.9 (Afanas'ev and Stesmans, 2000), and MgO's barriers on GaN are 2.3 eV for holes and 0.1 for electrons, against a measured 1.2 and 2.8 (Supardan and colleagues, 2019)."], "quench_ps": 13.8, "partly_crystallised": false, "strongest_bragg_peak_of_the_cations": 0.32, "barriers_ev": {"electrons": 1.14, "holes": 0.915}, "r2scan_gap_at_one_k_point_ev": 1.92, "largest_force_left_ev_angstrom": 0.253, "structure_from_learned_potential": {"lattice_angstrom": [[9.567, 5.524, 0.0], [-9.567, 5.524, 0.0], [0.0, 0.0, 46.519]], "sites_fractional": [["Ga", 0.9955, 0.4973, 0.6024], ["Ga", 0.163, 0.8285, 0.6052], ["Ga", 0.9988, 0.9927, 0.6036], ["Ga", 0.1653, 0.3351, 0.6027], ["Ga", 0.3312, 0.6671, 0.6025], ["Ga", 0.3345, 0.1722, 0.605], ["Ga", 0.5009, 0.5033, 0.6021], ["Ga", 0.668, 0.8374, 0.6031], ["Ga", 0.4989, 0.9965, 0.5963], ["Ga", 0.6665, 0.3326, 0.6003], ["Ga", 0.8361, 0.6642, 0.6028], ["Ga", 0.8365, 0.1656, 0.603], ["N", 0.1635, 0.6645, 0.5894], ["N", 0.3316, 0.0011, 0.5916], ["N", 0.1659, 0.1662, 0.5907], ["N", 0.333, 0.5016, 0.5893], ["N", 0.4988, 0.8309, 0.5877], ["N", 0.499, 0.3344, 0.5889], ["N", 0.6696, 0.6702, 0.5903], ["N", 0.8356, 0.0004, 0.5893], ["N", 0.6675, 0.163, 0.5892], ["N", 0.8319, 0.4978, 0.5875], ["N", 0.002, 0.8283, 0.5883], ["N", 0.9986, 0.3325, 0.5884], ["Ga", 0.1657, 0.6665, 0.5476], ["Ga", 0.3307, 0.9999, 0.5475], ["Ga", 0.166, 0.1664, 0.5481], ["Ga", 0.3329, 0.5001, 0.5472], ["Ga", 0.5, 0.8314, 0.5461], ["Ga", 0.4993, 0.3334, 0.5471], ["Ga", 0.6678, 0.6674, 0.5477], ["Ga", 0.8342, 0.0002, 0.5475], ["Ga", 0.6687, 0.1675, 0.5464], ["Ga", 0.8341, 0.5007, 0.5465], ["Ga", 0.0002, 0.8324, 0.5472], ["Ga", 0.0, 0.3336, 0.547], ["N", 0.0, 0.5, 0.5336], ["N", 0.1667, 0.8333, 0.5336], ["N", 0.0, 0.0, 0.5336], ["N", 0.1667, 0.3333, 0.5336], ["N", 0.3333, 0.6667, 0.5336], ["N", 0.3333, 0.1667, 0.5336], ["N", 0.5, 0.5, 0.5336], ["N", 0.6667, 0.8333, 0.5336], ["N", 0.5, 0.0, 0.5336], ["N", 0.6667, 0.3333, 0.5336], ["N", 0.8333, 0.6667, 0.5336], ["N", 0.8333, 0.1667, 0.5336], ["Ga", 0.0, 0.5, 0.4915], ["Ga", 0.1667, 0.8333, 0.4915], ["Ga", 0.0, 0.0, 0.4915], ["Ga", 0.1667, 0.3333, 0.4915], ["Ga", 0.3333, 0.6667, 0.4915], ["Ga", 0.3333, 0.1667, 0.4915], ["Ga", 0.5, 0.5, 0.4915], ["Ga", 0.6667, 0.8333, 0.4915], ["Ga", 0.5, 0.0, 0.4915], ["Ga", 0.6667, 0.3333, 0.4915], ["Ga", 0.8333, 0.6667, 0.4915], ["Ga", 0.8333, 0.1667, 0.4915], ["N", 0.1667, 0.6667, 0.4777], ["N", 0.3333, 1.0, 0.4777], ["N", 0.1667, 0.1667, 0.4777], ["N", 0.3333, 0.5, 0.4777], ["N", 0.5, 0.8333, 0.4777], ["N", 0.5, 0.3333, 0.4777], ["N", 0.6667, 0.6667, 0.4777], ["N", 0.8333, 1.0, 0.4777], ["N", 0.6667, 0.1667, 0.4777], ["N", 0.8333, 0.5, 0.4777], ["N", 0.0, 0.8333, 0.4777], ["N", 1.0, 0.3333, 0.4777], ["Ga", 0.1667, 0.6667, 0.4357], ["Ga", 0.3333, 1.0, 0.4357], ["Ga", 0.1667, 0.1667, 0.4357], ["Ga", 0.3333, 0.5, 0.4357], ["Ga", 0.5, 0.8333, 0.4357], ["Ga", 0.5, 0.3333, 0.4357], ["Ga", 0.6667, 0.6667, 0.4357], ["Ga", 0.8333, 1.0, 0.4357], ["Ga", 0.6667, 0.1667, 0.4357], ["Ga", 0.8333, 0.5, 0.4357], ["Ga", 0.0, 0.8333, 0.4357], ["Ga", 1.0, 0.3333, 0.4357], ["N", 0.0, 0.5, 0.4219], ["N", 0.1667, 0.8333, 0.4219], ["N", 0.0, 0.0, 0.4219], ["N", 0.1667, 0.3333, 0.4219], ["N", 0.3333, 0.6667, 0.4219], ["N", 0.3333, 0.1667, 0.4219], ["N", 0.5, 0.5, 0.4219], ["N", 0.6667, 0.8333, 0.4219], ["N", 0.5, 0.0, 0.4219], ["N", 0.6667, 0.3333, 0.4219], ["N", 0.8333, 0.6667, 0.4219], ["N", 0.8333, 0.1667, 0.4219], ["Ga", 0.0, 0.5, 0.3798], ["Ga", 0.1667, 0.8333, 0.3798], ["Ga", 0.0, 0.0, 0.3798], ["Ga", 0.1667, 0.3333, 0.3798], ["Ga", 0.3333, 0.6667, 0.3798], ["Ga", 0.3333, 0.1667, 0.3798], ["Ga", 0.5, 0.5, 0.3798], ["Ga", 0.6667, 0.8333, 0.3798], ["Ga", 0.5, 0.0, 0.3798], ["Ga", 0.6667, 0.3333, 0.3798], ["Ga", 0.8333, 0.6667, 0.3798], ["Ga", 0.8333, 0.1667, 0.3798], ["N", 0.1667, 0.6667, 0.3661], ["N", 0.3333, 1.0, 0.3661], ["N", 0.1667, 0.1667, 0.3661], ["N", 0.3333, 0.5, 0.3661], ["N", 0.5, 0.8333, 0.3661], ["N", 0.5, 0.3333, 0.3661], ["N", 0.6667, 0.6667, 0.3661], ["N", 0.8333, 1.0, 0.3661], ["N", 0.6667, 0.1667, 0.3661], ["N", 0.8333, 0.5, 0.3661], ["N", 0.0, 0.8333, 0.3661], ["N", 1.0, 0.3333, 0.3661], ["H", 0.3333, 1.0, 0.3441], ["H", 0.1667, 0.1667, 0.3441], ["H", 0.3333, 0.5, 0.3441], ["H", 0.5, 0.8333, 0.3441], ["H", 0.6667, 0.6667, 0.3441], ["H", 0.6667, 0.1667, 0.3441], ["H", 0.8333, 0.5, 0.3441], ["H", 0.0, 0.8333, 0.3441], ["H", 1.0, 0.3333, 0.3441], ["Ga", 0.0066, 0.5046, 0.9988], ["Ga", 0.1683, 0.8391, 0.0005], ["Ga", 0.0013, 0.0059, 0.9986], ["Ga", 0.1698, 0.3357, 0.9983], ["Ga", 0.3364, 0.673, 0.0028], ["Ga", 0.3409, 0.1716, 0.9999], ["Ga", 0.5008, 0.5018, 0.0005], ["Ga", 0.6702, 0.838, 0.999], ["Ga", 0.5029, 0.0031, 0.0003], ["Ga", 0.6717, 0.34, 0.9988], ["Ga", 0.8372, 0.6715, 0.0013], ["Ga", 0.8322, 0.1677, 0.9996], ["N", 0.1677, 0.6722, 0.0142], ["N", 0.3364, 0.0043, 0.0143], ["N", 0.1724, 0.1712, 0.0123], ["N", 0.3343, 0.5023, 0.0139], ["N", 0.5049, 0.8377, 0.0146], ["N", 0.5049, 0.3377, 0.0143], ["N", 0.6675, 0.6693, 0.0132], ["N", 0.8345, 0.0024, 0.0142], ["N", 0.6676, 0.1724, 0.0133], ["N", 0.84, 0.5041, 0.013], ["N", 0.0025, 0.8407, 0.0139], ["N", 0.0024, 0.3351, 0.0126], ["Ga", 0.1662, 0.6673, 0.056], ["Ga", 0.334, 0.0007, 0.0558], ["Ga", 0.1674, 0.1672, 0.055], ["Ga", 0.3332, 0.4994, 0.0558], ["Ga", 0.5015, 0.8345, 0.0561], ["Ga", 0.5008, 0.3336, 0.0558], ["Ga", 0.6665, 0.6673, 0.0555], ["Ga", 0.8335, 0.0001, 0.0555], ["Ga", 0.6669, 0.1676, 0.0554], ["Ga", 0.8343, 0.5, 0.0554], ["Ga", 0.0007, 0.8351, 0.0557], ["Ga", 0.0004, 0.3334, 0.055], ["N", 0.0, 0.5, 0.0696], ["N", 0.1667, 0.8333, 0.0696], ["N", 0.0, 0.0, 0.0696], ["N", 0.1667, 0.3333, 0.0696], ["N", 0.3333, 0.6667, 0.0696], ["N", 0.3333, 0.1667, 0.0696], ["N", 0.5, 0.5, 0.0696], ["N", 0.6667, 0.8333, 0.0696], ["N", 0.5, 0.0, 0.0696], ["N", 0.6667, 0.3333, 0.0696], ["N", 0.8333, 0.6667, 0.0696], ["N", 0.8333, 0.1667, 0.0696], ["Ga", 0.0, 0.5, 0.1117], ["Ga", 0.1667, 0.8333, 0.1117], ["Ga", 0.0, 0.0, 0.1117], ["Ga", 0.1667, 0.3333, 0.1117], ["Ga", 0.3333, 0.6667, 0.1117], ["Ga", 0.3333, 0.1667, 0.1117], ["Ga", 0.5, 0.5, 0.1117], ["Ga", 0.6667, 0.8333, 0.1117], ["Ga", 0.5, 0.0, 0.1117], ["Ga", 0.6667, 0.3333, 0.1117], ["Ga", 0.8333, 0.6667, 0.1117], ["Ga", 0.8333, 0.1667, 0.1117], ["N", 0.1667, 0.6667, 0.1254], ["N", 0.3333, 1.0, 0.1254], ["N", 0.1667, 0.1667, 0.1254], ["N", 0.3333, 0.5, 0.1254], ["N", 0.5, 0.8333, 0.1254], ["N", 0.5, 0.3333, 0.1254], ["N", 0.6667, 0.6667, 0.1254], ["N", 0.8333, 1.0, 0.1254], ["N", 0.6667, 0.1667, 0.1254], ["N", 0.8333, 0.5, 0.1254], ["N", 0.0, 0.8333, 0.1254], ["N", 1.0, 0.3333, 0.1254], ["Ga", 0.1667, 0.6667, 0.1675], ["Ga", 0.3333, 1.0, 0.1675], ["Ga", 0.1667, 0.1667, 0.1675], ["Ga", 0.3333, 0.5, 0.1675], ["Ga", 0.5, 0.8333, 0.1675], ["Ga", 0.5, 0.3333, 0.1675], ["Ga", 0.6667, 0.6667, 0.1675], ["Ga", 0.8333, 1.0, 0.1675], ["Ga", 0.6667, 0.1667, 0.1675], ["Ga", 0.8333, 0.5, 0.1675], ["Ga", 0.0, 0.8333, 0.1675], ["Ga", 1.0, 0.3333, 0.1675], ["N", 0.0, 0.5, 0.1813], ["N", 0.1667, 0.8333, 0.1813], ["N", 0.0, 0.0, 0.1813], ["N", 0.1667, 0.3333, 0.1813], ["N", 0.3333, 0.6667, 0.1813], ["N", 0.3333, 0.1667, 0.1813], ["N", 0.5, 0.5, 0.1813], ["N", 0.6667, 0.8333, 0.1813], ["N", 0.5, 0.0, 0.1813], ["N", 0.6667, 0.3333, 0.1813], ["N", 0.8333, 0.6667, 0.1813], ["N", 0.8333, 0.1667, 0.1813], ["Ga", 0.0, 0.5, 0.2233], ["Ga", 0.1667, 0.8333, 0.2233], ["Ga", 0.0, 0.0, 0.2233], ["Ga", 0.1667, 0.3333, 0.2233], ["Ga", 0.3333, 0.6667, 0.2233], ["Ga", 0.3333, 0.1667, 0.2233], ["Ga", 0.5, 0.5, 0.2233], ["Ga", 0.6667, 0.8333, 0.2233], ["Ga", 0.5, 0.0, 0.2233], ["Ga", 0.6667, 0.3333, 0.2233], ["Ga", 0.8333, 0.6667, 0.2233], ["Ga", 0.8333, 0.1667, 0.2233], ["N", 0.1667, 0.6667, 0.2371], ["N", 0.3333, 1.0, 0.2371], ["N", 0.1667, 0.1667, 0.2371], ["N", 0.3333, 0.5, 0.2371], ["N", 0.5, 0.8333, 0.2371], ["N", 0.5, 0.3333, 0.2371], ["N", 0.6667, 0.6667, 0.2371], ["N", 0.8333, 1.0, 0.2371], ["N", 0.6667, 0.1667, 0.2371], ["N", 0.8333, 0.5, 0.2371], ["N", 0.0, 0.8333, 0.2371], ["N", 1.0, 0.3333, 0.2371], ["H", 0.3333, 1.0, 0.259], ["H", 0.1667, 0.1667, 0.259], ["H", 0.3333, 0.5, 0.259], ["H", 0.5, 0.8333, 0.259], ["H", 0.6667, 0.6667, 0.259], ["H", 0.6667, 0.1667, 0.259], ["H", 0.8333, 0.5, 0.259], ["H", 0.0, 0.8333, 0.259], ["H", 1.0, 0.3333, 0.259], ["O", 0.9758, 0.4398, 0.7995], ["O", 0.4777, 0.9752, 0.9613], ["Hf", 0.3248, 0.1694, 0.8772], ["Nb", 0.7876, 0.4668, 0.6667], ["O", 0.4955, 0.7249, 0.6987], ["Hf", 0.1164, 0.8385, 0.8413], ["O", 0.6753, 0.3703, 0.9591], ["O", 0.3618, 0.4981, 0.8557], ["O", 0.8555, 0.8727, 0.9146], ["O", 0.6552, 0.5785, 0.8479], ["O", 0.0235, 0.2525, 0.6997], ["Nb", 0.9986, 0.3319, 0.6639], ["O", 0.8451, 0.481, 0.8558], ["O", 0.7706, 0.7598, 0.6783], ["O", 0.985, 0.9374, 0.6399], ["O", 0.1864, 0.3641, 0.958], ["O", 0.865, 0.1865, 0.6429], ["O", 0.6451, 0.8758, 0.6402], ["O", 0.4503, 0.2818, 0.8414], ["Nb", 0.1114, 0.5852, 0.7816], ["O", 0.2802, 0.0043, 0.8525], ["O", 0.6662, 0.5679, 0.9128], ["O", 0.8996, 0.1617, 0.9076], ["O", 0.3041, 0.7509, 0.7451], ["O", 0.8441, 0.3743, 0.9077], ["Hf", 0.9842, 0.8206, 0.6718], ["O", 0.6512, 0.9879, 0.9141], ["Hf", 0.8195, 0.3187, 0.8319], ["Nb", 0.9746, 0.7909, 0.7777], ["Nb", 0.9901, 0.531, 0.8828], ["O", 0.9882, 0.0402, 0.9604], ["O", 0.3481, 0.8571, 0.915], ["O", 0.9748, 0.6694, 0.9054], ["Hf", 0.1674, 0.3501, 0.8507], ["O", 0.1624, 0.8189, 0.6453], ["O", 0.957, 0.9101, 0.7522], ["O", 0.5919, 0.7981, 0.8071], ["Nb", 0.3239, 0.982, 0.9371], ["Nb", 0.4731, 0.8462, 0.7303], ["O", 0.1299, 0.7782, 0.6971], ["O", 0.7167, 0.1303, 0.8074], ["O", 0.1107, 0.7429, 0.8009], ["Nb", 0.4333, 0.3688, 0.6683], ["O", 0.9411, 0.8295, 0.8522], ["Hf", 0.7596, 0.7954, 0.8382], ["Hf", 0.0283, 0.098, 0.7898], ["O", 0.6043, 0.4082, 0.6848], ["O", 0.3379, 0.7168, 0.6402], ["Nb", 0.8441, 0.7073, 0.9238], ["O", 0.5097, 0.5005, 0.7936], ["Nb", 0.8466, 0.034, 0.9365], ["O", 0.1297, 0.27, 0.8113], ["O", 0.4882, 0.5104, 0.6417], ["O", 0.4189, 0.9022, 0.693], ["Nb", 0.7133, 0.1866, 0.9031], ["Nb", 0.2666, 0.7583, 0.6726], ["Hf", 0.9482, 0.0567, 0.7223], ["O", 0.6673, 0.8519, 0.9592], ["Nb", 0.6929, 0.9833, 0.7869], ["O", 0.8148, 0.7088, 0.7977], ["Hf", 0.4968, 0.8259, 0.9351], ["O", 0.3397, 0.6773, 0.963], ["O", 0.7005, 0.3768, 0.8071], ["O", 0.54, 0.1808, 0.9136], ["O", 0.6383, 0.7733, 0.8704], ["O", 0.2824, 0.6043, 0.7959], ["O", 0.133, 0.4931, 0.902], ["O", 0.1672, 0.1941, 0.8689], ["O", 0.3534, 0.213, 0.6441], ["O", 0.4171, 0.6328, 0.9151], ["O", 0.089, 0.4803, 0.7444], ["Hf", 0.5124, 0.5803, 0.8855], ["O", 0.8517, 0.9813, 0.813], ["O", 0.3825, 0.1803, 0.9597], ["O", 0.1171, 0.2032, 0.7488], ["O", 0.091, 0.959, 0.8008], ["O", 0.3615, 0.5103, 0.7502], ["O", 0.8851, 0.3964, 0.6912], ["O", 0.8558, 0.0705, 0.7627], ["O", 0.6785, 0.3323, 0.639], ["O", 0.7008, 0.1847, 0.8639], ["O", 0.8773, 0.6188, 0.6954], ["O", 0.9701, 0.4737, 0.642], ["O", 0.8075, 0.1494, 0.9608], ["Nb", 0.5828, 0.4303, 0.8225], ["Nb", 0.1988, 0.5179, 0.9402], ["O", 0.8529, 0.6914, 0.9623], ["O", 0.1772, 0.8716, 0.9613], ["O", 0.8468, 0.63, 0.6416], ["O", 0.9971, 0.6515, 0.7542], ["Nb", 0.5197, 0.3487, 0.9389], ["Hf", 0.0221, 0.5848, 0.7147], ["Hf", 0.1954, 0.3833, 0.7279], ["O", 0.0557, 0.5218, 0.9597], ["O", 0.4856, 0.4664, 0.9611], ["O", 0.9992, 0.3719, 0.8543], ["O", 0.5732, 0.9959, 0.7565], ["Nb", 0.4565, 0.6279, 0.7812], ["O", 0.1709, 0.5694, 0.6887], ["O", 0.3141, 0.3717, 0.6957], ["O", 0.241, 0.0422, 0.9105], ["Nb", 0.6619, 0.8353, 0.6787], ["O", 0.0299, 0.98, 0.6972], ["O", 0.7552, 0.9872, 0.7038], ["O", 0.5711, 0.7661, 0.7535], ["O", 0.1226, 0.6789, 0.8592], ["O", 0.4377, 0.358, 0.9012], ["O", 0.1516, 0.3609, 0.6419]]}, "structure_after_r2scan": {"lattice_angstrom": [[9.567, 5.524, 0.0], [-9.567, 5.524, 0.0], [0.0, 0.0, 46.519]], "sites_fractional": [["Ga", 0.995, 0.4949, 0.6032], ["Ga", 0.1623, 0.826, 0.6053], ["Ga", 0.9973, 0.9893, 0.6048], ["Ga", 0.1655, 0.3332, 0.6033], ["Ga", 0.3313, 0.6651, 0.6027], ["Ga", 0.3342, 0.1697, 0.6053], ["Ga", 0.5005, 0.5014, 0.603], ["Ga", 0.6671, 0.8346, 0.6038], ["Ga", 0.4995, 0.9958, 0.5969], ["Ga", 0.6657, 0.3305, 0.6005], ["Ga", 0.8351, 0.6617, 0.6033], ["Ga", 0.8365, 0.1638, 0.6034], ["N", 0.1631, 0.6624, 0.5896], ["N", 0.3314, 0.999, 0.5916], ["N", 0.1647, 0.1633, 0.5912], ["N", 0.3331, 0.4996, 0.5895], ["N", 0.4988, 0.8298, 0.588], ["N", 0.4983, 0.3329, 0.5891], ["N", 0.669, 0.6678, 0.5905], ["N", 0.8348, 0.998, 0.5898], ["N", 0.6682, 0.1618, 0.5891], ["N", 0.8319, 0.4959, 0.5878], ["N", 0.0012, 0.8263, 0.5887], ["N", 0.9989, 0.3309, 0.5888], ["Ga", 0.1655, 0.6661, 0.5478], ["Ga", 0.3308, 0.9998, 0.5476], ["Ga", 0.1657, 0.1659, 0.5484], ["Ga", 0.333, 0.4998, 0.5475], ["Ga", 0.5001, 0.8314, 0.5464], ["Ga", 0.4992, 0.3334, 0.5474], ["Ga", 0.6676, 0.667, 0.5479], ["Ga", 0.8341, 0.9999, 0.5479], ["Ga", 0.6687, 0.1672, 0.5466], ["Ga", 0.8343, 0.5007, 0.5468], ["Ga", 0.0001, 0.8322, 0.5475], ["Ga", 0.0001, 0.3336, 0.5473], ["N", 0.0, 0.5, 0.5336], ["N", 0.1667, 0.8333, 0.5336], ["N", 0.0, 0.0, 0.5336], ["N", 0.1667, 0.3333, 0.5336], ["N", 0.3333, 0.6667, 0.5336], ["N", 0.3333, 0.1667, 0.5336], ["N", 0.5, 0.5, 0.5336], ["N", 0.6667, 0.8333, 0.5336], ["N", 0.5, 0.0, 0.5336], ["N", 0.6667, 0.3333, 0.5336], ["N", 0.8333, 0.6667, 0.5336], ["N", 0.8333, 0.1667, 0.5336], ["Ga", 0.0, 0.5, 0.4915], ["Ga", 0.1667, 0.8333, 0.4915], ["Ga", 0.0, 0.0, 0.4915], ["Ga", 0.1667, 0.3333, 0.4915], ["Ga", 0.3333, 0.6667, 0.4915], ["Ga", 0.3333, 0.1667, 0.4915], ["Ga", 0.5, 0.5, 0.4915], ["Ga", 0.6667, 0.8333, 0.4915], ["Ga", 0.5, 0.0, 0.4915], ["Ga", 0.6667, 0.3333, 0.4915], ["Ga", 0.8333, 0.6667, 0.4915], ["Ga", 0.8333, 0.1667, 0.4915], ["N", 0.1667, 0.6667, 0.4777], ["N", 0.3333, 1.0, 0.4777], ["N", 0.1667, 0.1667, 0.4777], ["N", 0.3333, 0.5, 0.4777], ["N", 0.5, 0.8333, 0.4777], ["N", 0.5, 0.3333, 0.4777], ["N", 0.6667, 0.6667, 0.4777], ["N", 0.8333, 1.0, 0.4777], ["N", 0.6667, 0.1667, 0.4777], ["N", 0.8333, 0.5, 0.4777], ["N", 0.0, 0.8333, 0.4777], ["N", 1.0, 0.3333, 0.4777], ["Ga", 0.1667, 0.6667, 0.4357], ["Ga", 0.3333, 1.0, 0.4357], ["Ga", 0.1667, 0.1667, 0.4357], ["Ga", 0.3333, 0.5, 0.4357], ["Ga", 0.5, 0.8333, 0.4357], ["Ga", 0.5, 0.3333, 0.4357], ["Ga", 0.6667, 0.6667, 0.4357], ["Ga", 0.8333, 1.0, 0.4357], ["Ga", 0.6667, 0.1667, 0.4357], ["Ga", 0.8333, 0.5, 0.4357], ["Ga", 0.0, 0.8333, 0.4357], ["Ga", 1.0, 0.3333, 0.4357], ["N", 0.0, 0.5, 0.4219], ["N", 0.1667, 0.8333, 0.4219], ["N", 0.0, 0.0, 0.4219], ["N", 0.1667, 0.3333, 0.4219], ["N", 0.3333, 0.6667, 0.4219], ["N", 0.3333, 0.1667, 0.4219], ["N", 0.5, 0.5, 0.4219], ["N", 0.6667, 0.8333, 0.4219], ["N", 0.5, 0.0, 0.4219], ["N", 0.6667, 0.3333, 0.4219], ["N", 0.8333, 0.6667, 0.4219], ["N", 0.8333, 0.1667, 0.4219], ["Ga", 0.0, 0.5, 0.3798], ["Ga", 0.1667, 0.8333, 0.3798], ["Ga", 0.0, 0.0, 0.3798], ["Ga", 0.1667, 0.3333, 0.3798], ["Ga", 0.3333, 0.6667, 0.3798], ["Ga", 0.3333, 0.1667, 0.3798], ["Ga", 0.5, 0.5, 0.3798], ["Ga", 0.6667, 0.8333, 0.3798], ["Ga", 0.5, 0.0, 0.3798], ["Ga", 0.6667, 0.3333, 0.3798], ["Ga", 0.8333, 0.6667, 0.3798], ["Ga", 0.8333, 0.1667, 0.3798], ["N", 0.1667, 0.6667, 0.3661], ["N", 0.3333, 1.0, 0.3661], ["N", 0.1667, 0.1667, 0.3661], ["N", 0.3333, 0.5, 0.3661], ["N", 0.5, 0.8333, 0.3661], ["N", 0.5, 0.3333, 0.3661], ["N", 0.6667, 0.6667, 0.3661], ["N", 0.8333, 1.0, 0.3661], ["N", 0.6667, 0.1667, 0.3661], ["N", 0.8333, 0.5, 0.3661], ["N", 0.0, 0.8333, 0.3661], ["N", 1.0, 0.3333, 0.3661], ["H", 0.3333, 1.0, 0.3441], ["H", 0.1667, 0.1667, 0.3441], ["H", 0.3333, 0.5, 0.3441], ["H", 0.5, 0.8333, 0.3441], ["H", 0.6667, 0.6667, 0.3441], ["H", 0.6667, 0.1667, 0.3441], ["H", 0.8333, 0.5, 0.3441], ["H", 0.0, 0.8333, 0.3441], ["H", 1.0, 0.3333, 0.3441], ["Ga", 0.0047, 0.5041, 0.9992], ["Ga", 0.1675, 0.8389, 0.0006], ["Ga", 0.9987, 0.0047, 0.9984], ["Ga", 0.1676, 0.3354, 0.9986], ["Ga", 0.3337, 0.671, 0.0031], ["Ga", 0.3392, 0.1694, 0.0001], ["Ga", 0.4979, 0.4991, 0.001], ["Ga", 0.6676, 0.8363, 0.9992], ["Ga", 0.5002, 0.0005, 0.0001], ["Ga", 0.6695, 0.3386, 0.9989], ["Ga", 0.8359, 0.6707, 0.0009], ["Ga", 0.83, 0.1655, 0.0003], ["N", 0.1661, 0.6717, 0.0144], ["N", 0.3355, 0.0031, 0.0145], ["N", 0.1705, 0.1703, 0.012], ["N", 0.332, 0.5008, 0.0141], ["N", 0.5028, 0.836, 0.0146], ["N", 0.5032, 0.3358, 0.0145], ["N", 0.6658, 0.6676, 0.0131], ["N", 0.8323, 0.0004, 0.0144], ["N", 0.665, 0.1705, 0.0133], ["N", 0.8378, 0.5031, 0.0129], ["N", 0.001, 0.8398, 0.0137], ["N", 0.0004, 0.3341, 0.0127], ["Ga", 0.166, 0.6674, 0.0561], ["Ga", 0.3339, 0.0005, 0.0559], ["Ga", 0.1671, 0.1671, 0.0549], ["Ga", 0.3329, 0.4993, 0.0559], ["Ga", 0.5013, 0.8344, 0.0561], ["Ga", 0.5006, 0.3332, 0.0559], ["Ga", 0.6664, 0.6672, 0.0554], ["Ga", 0.8332, 0.9997, 0.0557], ["Ga", 0.6661, 0.1673, 0.0553], ["Ga", 0.8339, 0.4999, 0.0553], ["Ga", 0.0004, 0.835, 0.0555], ["Ga", 0.0002, 0.3334, 0.0551], ["N", 0.0, 0.5, 0.0696], ["N", 0.1667, 0.8333, 0.0696], ["N", 0.0, 0.0, 0.0696], ["N", 0.1667, 0.3333, 0.0696], ["N", 0.3333, 0.6667, 0.0696], ["N", 0.3333, 0.1667, 0.0696], ["N", 0.5, 0.5, 0.0696], ["N", 0.6667, 0.8333, 0.0696], ["N", 0.5, 0.0, 0.0696], ["N", 0.6667, 0.3333, 0.0696], ["N", 0.8333, 0.6667, 0.0696], ["N", 0.8333, 0.1667, 0.0696], ["Ga", 0.0, 0.5, 0.1117], ["Ga", 0.1667, 0.8333, 0.1117], ["Ga", 0.0, 0.0, 0.1117], ["Ga", 0.1667, 0.3333, 0.1117], ["Ga", 0.3333, 0.6667, 0.1117], ["Ga", 0.3333, 0.1667, 0.1117], ["Ga", 0.5, 0.5, 0.1117], ["Ga", 0.6667, 0.8333, 0.1117], ["Ga", 0.5, 0.0, 0.1117], ["Ga", 0.6667, 0.3333, 0.1117], ["Ga", 0.8333, 0.6667, 0.1117], ["Ga", 0.8333, 0.1667, 0.1117], ["N", 0.1667, 0.6667, 0.1254], ["N", 0.3333, 1.0, 0.1254], ["N", 0.1667, 0.1667, 0.1254], ["N", 0.3333, 0.5, 0.1254], ["N", 0.5, 0.8333, 0.1254], ["N", 0.5, 0.3333, 0.1254], ["N", 0.6667, 0.6667, 0.1254], ["N", 0.8333, 1.0, 0.1254], ["N", 0.6667, 0.1667, 0.1254], ["N", 0.8333, 0.5, 0.1254], ["N", 0.0, 0.8333, 0.1254], ["N", 1.0, 0.3333, 0.1254], ["Ga", 0.1667, 0.6667, 0.1675], ["Ga", 0.3333, 1.0, 0.1675], ["Ga", 0.1667, 0.1667, 0.1675], ["Ga", 0.3333, 0.5, 0.1675], ["Ga", 0.5, 0.8333, 0.1675], ["Ga", 0.5, 0.3333, 0.1675], ["Ga", 0.6667, 0.6667, 0.1675], ["Ga", 0.8333, 1.0, 0.1675], ["Ga", 0.6667, 0.1667, 0.1675], ["Ga", 0.8333, 0.5, 0.1675], ["Ga", 0.0, 0.8333, 0.1675], ["Ga", 1.0, 0.3333, 0.1675], ["N", 0.0, 0.5, 0.1813], ["N", 0.1667, 0.8333, 0.1813], ["N", 0.0, 0.0, 0.1813], ["N", 0.1667, 0.3333, 0.1813], ["N", 0.3333, 0.6667, 0.1813], ["N", 0.3333, 0.1667, 0.1813], ["N", 0.5, 0.5, 0.1813], ["N", 0.6667, 0.8333, 0.1813], ["N", 0.5, 0.0, 0.1813], ["N", 0.6667, 0.3333, 0.1813], ["N", 0.8333, 0.6667, 0.1813], ["N", 0.8333, 0.1667, 0.1813], ["Ga", 0.0, 0.5, 0.2233], ["Ga", 0.1667, 0.8333, 0.2233], ["Ga", 0.0, 0.0, 0.2233], ["Ga", 0.1667, 0.3333, 0.2233], ["Ga", 0.3333, 0.6667, 0.2233], ["Ga", 0.3333, 0.1667, 0.2233], ["Ga", 0.5, 0.5, 0.2233], ["Ga", 0.6667, 0.8333, 0.2233], ["Ga", 0.5, 0.0, 0.2233], ["Ga", 0.6667, 0.3333, 0.2233], ["Ga", 0.8333, 0.6667, 0.2233], ["Ga", 0.8333, 0.1667, 0.2233], ["N", 0.1667, 0.6667, 0.2371], ["N", 0.3333, 1.0, 0.2371], ["N", 0.1667, 0.1667, 0.2371], ["N", 0.3333, 0.5, 0.2371], ["N", 0.5, 0.8333, 0.2371], ["N", 0.5, 0.3333, 0.2371], ["N", 0.6667, 0.6667, 0.2371], ["N", 0.8333, 1.0, 0.2371], ["N", 0.6667, 0.1667, 0.2371], ["N", 0.8333, 0.5, 0.2371], ["N", 0.0, 0.8333, 0.2371], ["N", 1.0, 0.3333, 0.2371], ["H", 0.3333, 1.0, 0.259], ["H", 0.1667, 0.1667, 0.259], ["H", 0.3333, 0.5, 0.259], ["H", 0.5, 0.8333, 0.259], ["H", 0.6667, 0.6667, 0.259], ["H", 0.6667, 0.1667, 0.259], ["H", 0.8333, 0.5, 0.259], ["H", 0.0, 0.8333, 0.259], ["H", 1.0, 0.3333, 0.259], ["O", 0.9671, 0.4207, 0.7989], ["O", 0.4725, 0.9663, 0.9613], ["Hf", 0.3092, 0.1618, 0.8769], ["Nb", 0.7859, 0.4562, 0.6663], ["O", 0.5022, 0.7145, 0.7036], ["Hf", 0.0923, 0.8307, 0.8393], ["O", 0.6677, 0.3644, 0.9591], ["O", 0.3387, 0.4852, 0.8563], ["O", 0.8466, 0.866, 0.9152], ["O", 0.6416, 0.5767, 0.8516], ["O", 0.0262, 0.2425, 0.6998], ["Nb", 0.9995, 0.323, 0.6645], ["O", 0.7857, 0.4384, 0.8495], ["O", 0.7681, 0.7486, 0.681], ["O", 0.9747, 0.927, 0.6409], ["O", 0.1791, 0.3653, 0.9582], ["O", 0.8643, 0.1804, 0.6433], ["O", 0.6387, 0.8584, 0.6413], ["O", 0.4717, 0.2783, 0.8466], ["Nb", 0.1073, 0.5677, 0.7815], ["O", 0.2545, 0.9911, 0.8532], ["O", 0.6455, 0.5598, 0.9154], ["O", 0.8827, 0.1581, 0.9077], ["O", 0.2821, 0.7258, 0.7492], ["O", 0.8114, 0.36, 0.9042], ["Hf", 0.9791, 0.8078, 0.6722], ["O", 0.6409, 0.978, 0.9146], ["Hf", 0.795, 0.2848, 0.8271], ["Nb", 0.9594, 0.7623, 0.7766], ["Nb", 0.9644, 0.5074, 0.8808], ["O", 0.9778, 0.0341, 0.9605], ["O", 0.339, 0.8467, 0.915], ["O", 0.9424, 0.6421, 0.9033], ["Hf", 0.1466, 0.3384, 0.8485], ["O", 0.1567, 0.811, 0.6454], ["O", 0.942, 0.8892, 0.7527], ["O", 0.5797, 0.7682, 0.8111], ["Nb", 0.3241, 0.9806, 0.9362], ["Nb", 0.452, 0.8193, 0.7326], ["O", 0.1202, 0.7592, 0.6976], ["O", 0.6847, 0.0875, 0.8058], ["O", 0.101, 0.7243, 0.7994], ["Nb", 0.4341, 0.3594, 0.6686], ["O", 0.9251, 0.8247, 0.8541], ["Hf", 0.736, 0.7832, 0.8426], ["Hf", 0.01, 0.0703, 0.7888], ["O", 0.6029, 0.3962, 0.6852], ["O", 0.3352, 0.7051, 0.6408], ["Nb", 0.8288, 0.697, 0.9235], ["O", 0.5076, 0.4824, 0.8011], ["Nb", 0.8359, 0.0276, 0.9366], ["O", 0.105, 0.2415, 0.8109], ["O", 0.4893, 0.5045, 0.6428], ["O", 0.4026, 0.8741, 0.6946], ["Nb", 0.6948, 0.1673, 0.9002], ["Nb", 0.2549, 0.7419, 0.6722], ["Hf", 0.9458, 0.0429, 0.7219], ["O", 0.6585, 0.8444, 0.9594], ["Nb", 0.6762, 0.9459, 0.7854], ["O", 0.8096, 0.6784, 0.7991], ["Hf", 0.4866, 0.814, 0.9348], ["O", 0.3317, 0.6709, 0.9635], ["O", 0.6757, 0.3341, 0.8021], ["O", 0.5239, 0.1609, 0.9138], ["O", 0.6175, 0.766, 0.875], ["O", 0.2661, 0.5721, 0.7998], ["O", 0.1063, 0.4935, 0.9018], ["O", 0.1547, 0.193, 0.8691], ["O", 0.3517, 0.2029, 0.6447], ["O", 0.393, 0.6143, 0.9158], ["O", 0.0855, 0.4603, 0.7443], ["Hf", 0.4916, 0.563, 0.8855], ["O", 0.8333, 0.9567, 0.8119], ["O", 0.3792, 0.1755, 0.9604], ["O", 0.1092, 0.185, 0.7493], ["O", 0.0733, 0.9336, 0.8009], ["O", 0.3582, 0.488, 0.7541], ["O", 0.8798, 0.3804, 0.6911], ["O", 0.8406, 0.0458, 0.7618], ["O", 0.6724, 0.3208, 0.6391], ["O", 0.6843, 0.1557, 0.8611], ["O", 0.8705, 0.6019, 0.6957], ["O", 0.9704, 0.4692, 0.6428], ["O", 0.8014, 0.1412, 0.9619], ["Nb", 0.6129, 0.4199, 0.8278], ["Nb", 0.1904, 0.516, 0.9396], ["O", 0.8499, 0.6865, 0.9619], ["O", 0.1817, 0.875, 0.9618], ["O", 0.8407, 0.621, 0.6419], ["O", 0.9785, 0.6208, 0.754], ["Nb", 0.512, 0.3444, 0.9392], ["Hf", 0.0146, 0.5646, 0.7148], ["Hf", 0.1974, 0.3677, 0.7293], ["O", 0.0512, 0.5224, 0.9602], ["O", 0.4747, 0.4564, 0.9621], ["O", 0.9736, 0.3559, 0.8536], ["O", 0.5614, 0.9776, 0.754], ["Nb", 0.4451, 0.5962, 0.7872], ["O", 0.1665, 0.5544, 0.6888], ["O", 0.319, 0.3593, 0.6974], ["O", 0.2352, 0.0429, 0.9113], ["Nb", 0.6582, 0.8228, 0.68], ["O", 0.0323, 0.9652, 0.6985], ["O", 0.7603, 0.9828, 0.702], ["O", 0.553, 0.7523, 0.7599], ["O", 0.074, 0.6532, 0.8554], ["O", 0.4232, 0.3472, 0.9021], ["O", 0.1536, 0.355, 0.6426]]}, "definitions": "The barrier for holes is the channel's valence edge less the insulator's, and that for electrons is the insulator's conduction edge less the channel's. By our own rule, the glass's valence edge passes over one filled level for every 20 anions, which in oxides usually puts it 0.2 to 0.7 eV under the highest, and with nitrogen can put it further. Its conduction edge passes over up to as many empty levels that are spread over fewer than ten atoms.", "run_times": ["r²SCAN and HSE06 on the channel's crystal (4 atoms): 11 s on 16 vCPUs (Intel Xeon).", "melt, quench and vibrations of the glass with PET-MAD, 6 runs (99 atoms): 2,102 to 2,988 s each on 4 vCPUs (AMD EPYC).", "r²SCAN relaxation of the glass in the DFT code, 6 runs (99 atoms): 211 to 707 s each on 16 vCPUs (AMD EPYC, Intel Xeon).", "levels of the glass in the DFT code, once with HSE06 and twice with dielectric-dependent PBE0, 6 runs (99 atoms): 361 to 695 s each on 16 vCPUs (AMD EPYC, Intel Xeon).", "melt and quench of the insulator on the channel with PET-MAD, 10 runs (276 atoms): 835 to 1,958 s each on 16 vCPUs (AMD EPYC, Intel Xeon).", "r²SCAN relaxation of the stack in the DFT code, 10 runs (366 atoms): 348 to 1,530 s each on 16 vCPUs (AMD EPYC, Intel Xeon)."]}